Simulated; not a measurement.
{"formula": "Zn12InAl6", "space_group": "R-3m", "property": "optical response and colour of a metal", "method": {"name": "r²SCAN", "program": "dft", "known_error": "In our tests on 21 metals, its reflectance near 633 nm missed the measured one by 4 percentage points in the median, but by 19 to 28 in copper, TiN and AuAl₂, and in an earlier test by 38 in VN."}, "notes": ["The spectrum is that of independent particles, without local fields or spin–orbit coupling. The free electrons' damping isn't calculated, but taken as 0.1 eV. The transitions between bands are smeared by 0.1 eV, and their lifetimes, which would smooth peaks and dips, are left out.", "A reflectance is a flat surface's at normal incidence, and the colour is that of its mirror reflection in daylight. They and ε are means over polarisations. The film is free-standing and has that mean ε, and the sunlight is AM1.5G. The sphere is far smaller than the wavelength, and a value for a range is a mean over photon energy.", "The lowest plasmon is taken as the first energy at which ε₁ rises through zero with an ε₂ under 2, or under 5 if that zero is sharp. The strongest peak of energy loss can lie far higher. Over 8 eV ε₁ often grazes zero, so the plasmon can be many eV wide, and another zero could have counted. Its energy hasn't been tested against measurement."], "values": {"unscreened_plasma_energy_of_free_electrons_eV": 5.89, "least_unscreened_plasma_energy_over_polarisations_eV": 5.63, "polarisation_of_plasmon_and_onset": "none, as they are those of the mean ε", "lowest_plasmon_eV": 12.92, "interband_onset_eV": null, "reflectance_percent": {"450 nm": 85, "550 nm": 85, "633 nm": 85, "650 nm": 84}, "permittivity_at_633_nm": {"ε1": -40, "ε2": 27}, "interband_ε2": {"0.5 eV": 232, "0.75 eV": 155, "1 eV": 95, "1.25 eV": 65, "1.5 eV": 48, "2 eV": 25, "3 eV": 7.8, "5 eV": 1.8}, "plasmonic_quality_−ε1/ε2_at_633_nm": 1.5, "colour_CIELAB": {"L*": 94, "a*": 0, "b*": 0, "C*": 0}, "sunlight_absorbed_by_an_opaque_piece_percent": 15, "daylight_through_a_10_nm_film_percent": 11, "width_of_hyperbolic_range_eV": 0.0, "absorption_of_a_small_sphere_in_water_um2_per_um3": {"400 to 700 nm": 4.8, "700 to 1350 nm": 1.4}, "mean_interband_ε2_from_800_to_2500_nm": 109}, "structure": {"cell": {"a": 11.415, "c": 8.579}, "sites": [["Zn", "18f", 0.3903, 0, 0], ["Zn", "18h", 0.0812, 0.9188, 0.7681], ["In", "3b", 0, 0, 0.5], ["Al", "18h", 0.1315, 0.8685, 0.063]], "relaxed_in": "r²SCAN", "starting_structure": "a calculated one from the Alexandria database"}, "ground_state": {"method": "r²SCAN", "program": "dft", "energy_above_hull_meV_per_atom": 107, "magnetic_order": "none"}, "notes_on_the_results": {"notes": ["The free electrons' plasma energy is 5.89 eV (6.0 across c and 5.6 along c). With the transitions between bands, the lowest plasmon lies at 12.92 eV, where the mean ε₁ rises through zero and ε₂, with the free electrons' part, is 0.43.", "The mean ε₂ of the transitions between bands is already over 1 at 0.3 eV, the lowest energy that is looked at, so no onset is given. A clear window, in which it stays under 1 just above the plasmon, is looked for only where the plasmon lies under 5 eV.", "The absorption of a small sphere of it in water has no strong, clear peak between 0.5 and 5 eV, but rises to 78 μm² per μm³ by 5 eV. The sphere's plasmon needs ε₁ near −3.5 and a small ε₂."]}, "run_times": {"this_property": ["r²SCAN single point with independent-particle optics (19 atoms, 6×6×6 k-mesh, 187 bands, k·p interpolation between the k-points): 23 s on 16 vCPUs (AMD EPYC)."]}}